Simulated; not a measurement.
{"formula": "WB", "space_group": "Cmcm", "property": "electron–phonon coupling and superconductivity", "method": {"name": "Harmonic phonons and their coupling to the electrons by linear response in r²SCAN, without spin–orbit coupling, and then the isotropic Eliashberg equations, with an assumed μ* of 0.13, the conventional value (arXiv:cond-mat/9604124), which we take at the phonons' root mean square energy", "program": "dft", "known_error": "In our tests on 39 superconductors it gave 0.3 to 5.5 times the measured transition temperature, and typically 1.3 times, on 20 its λ was typically 1.5 times the value inferred from experiment, and a few metals that hardly superconduct, or don't, got transitions of up to 12 K."}, "notes": ["The mesh of phonons stands for a supercell 13 Å wide. The electrons' smearing of 0.4 eV, with which the phonons were calculated, can hide a weak charge-density wave. For the sums over the Fermi surface, the phonons and their coupling were interpolated onto a much denser mesh.", "Spin–orbit coupling is left out, which may matter with W.", "Our own script gets the gap at 0 K, which is Δ and not 2Δ, from the isotropic transition by Mitrović's fit, the coherence length from that gap, and the penetration depth from λ and the plasma energy, as means over directions for a crystal without defects.", "The remaining notes are on the crystal's structure and ground state.", "A real form can lie above another if it is made at high pressure or temperature. DFT can also misrank two forms, as r²SCAN puts rutile above anatase, and hcp Co above bcc."], "structure": {"cell": {"a": 3.161, "b": 8.456, "c": 3.096}, "sites": [["W", "4c", 0, 0.1446, 0.25], ["B", "4c", 0, 0.4387, 0.25]], "relaxed_in": "r²SCAN", "starting_structure": "a calculated one from the Materials Project"}, "values": {"electron_phonon_coupling_lambda": 0.67, "lambda_by_the_element_that_moves": {"W": 0.53, "B": 0.14}, "three_lowest_branches_share_of_lambda_percent": 42, "most_strongly_coupled_share_of_the_zone_that_gives_half_of_lambda_percent": 43, "superconducting_temperature_K": 5.7, "superconducting_temperature_at_other_mu_star_K": {"0.10": 7.8, "0.16": 3.9}, "superconducting_temperature_anisotropic_K": 6.0, "superconducting_temperature_by_mcmillans_formula_K": 6.4, "superconducting_temperature_by_allen_and_dynes_formula_K": 6.6, "superconducting_gap_meV": 0.88, "gap_spread_percent": 49, "london_penetration_depth_nm": 34, "coherence_length_nm": 110, "sommerfeld_coefficient_with_phonon_enhancement_mJ_per_K2_per_mol_of_formula_units": 3.0, "states_of_both_spins_at_fermi_level_per_eV_per_atom": 0.38, "plasma_energy_eV": 7.4, "root_mean_square_fermi_speed_1e6_m_per_s": 0.76, "coupling_weighted_logarithmic_mean_phonon_energy_meV": 24, "coupling_weighted_root_mean_square_phonon_energy_meV": 36, "lambda_times_mean_square_phonon_energy_meV2": 870, "phonon_energy_below_which_half_of_lambda_lies_meV": 19, "highest_phonon_energy_meV": 89}, "measured": ["The measured superconducting critical temperature is 2.8 K, by magnetic measurements (Kayhan et al., Solid State Sciences, 2012).", "Measured on WB (I41/amd): Sommerfeld coefficient 1.06 mJ/(K²·mol of atoms)."], "ground_state": {"method": "r²SCAN", "program": "dft", "energy_above_hull_meV_per_atom": 15, "magnetic_order": "none"}, "notes_on_the_results": {"notes": ["The anisotropic transition temperature is from equations that let the gap vary over the Fermi surface, and follow the density of states away from the Fermi level. At a quarter of that temperature, the middle 90% of the states at the Fermi level have gaps of 0.70 to 1.15 meV, a spread of 49% of their mean.", "With an eighth of the points on the mesh for the Fermi surface, λ comes out within 1%, and the transition within 0.1 K. The full mesh's density of states is within 3% of the converged one. The phonons' own mesh wasn't refined. At q = (0, 0, 0.5), q = (0, 1, 0.5) and q = (0.5, 0.5, 0) in the reciprocal axes of the cell that is given, where a distortion would double the primitive cell, the phonons are merely interpolated, so an instability there could be missed.", "The remaining notes are on the crystal's structure and ground state.", "The crystal lies 15 meV per atom above another structure of this formula, a measured one (COD 9008954) in space group I4_1/amd."]}, "run_times": {"this_property": ["r²SCAN single point (4 atoms, 200 k-points): 4 s on 4 vCPUs (AMD EPYC).", "r²SCAN relaxation (4 atoms, 864 k-points, 6 steps): 14 s on 4 vCPUs (AMD EPYC).", "r²SCAN relaxation (4 atoms, 4,992 k-points, 5 steps): 10 s on 16 vCPUs (AMD EPYC).", "r²SCAN DFPT electron–phonon coupling with its ground state, Boltzmann resistivity and Eliashberg equations (4 atoms, 972 k-points, 36-point q-mesh, 18,432-point fine k- and q-mesh): 42 min on 60 vCPUs (Intel Xeon).", "Together these used 42 vCPU-hours."]}}